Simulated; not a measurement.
{"material": "amorphous SiO₂/largely crystalline HfO₂ with an oxide layer of Pm, at 3.6×10¹⁴ cations/cm²", "family": "thinner and thicker dipole layers between amorphous silica and largely crystalline hafnia", "design": {"dopant": "Pm", "codopant": null, "share": 50, "cations": 4}, "added_cations_1e14_per_cm2": {"Pm": 3.63}, "method": "Learned potentials made this structure. NEP89 quenched the two films, and PET-MAD relaxed them, and then, with every mass set to 25 u, melted the middle of the stack at 5000 K, held it at 3200 K for 4.5 ps, cooled it to 1400 K in 9 ps and then to 100 K, and relaxed it. r²SCAN in our DFT code at 500 eV (PAW, Γ point, dipole correction) then relaxed it for up to 12 steps, towards 0.12 eV/Å. Atoms tagged 0 stayed where the potentials put them, and those tagged 2 moved as one body. The undoped stacks' and crystalline oxides' values were calculated beforehand in our DFT code, with the same PAW files. A threshold shift is the vacuum step of a blank, which is the same stack with a layer of HfO₂, less this stack's. The learned potential is poor for open 4f shells, so it melted La in place of Pm, and only the DFT relaxation tells the two apart. There Pm is trivalent, with its 4f electrons held in the core, so their levels are left out of the gap. The blank's layer has as many cations as this one. What HSE06 adds to the blank is taken from a blank with eight. No cell was tested for whether bonds still join the silica to the hafnia.", "check_against_measurements": "At this dose the method failed its check. With La, Al and Y, mean shifts from the blank were 0.165 V off, where predicting no shift gives 0.166, though the three came out in the measured order. From the stack with no layer, which wasn't the check's zero, they were 0.05 V off. The measured values were interpolated or scaled from other doses, and the other elements and quantities are unchecked at this one. No measured shift was compared for Pm.", "limits": "There is no silicon channel, gate metal or fixed charge, and the layer was put at the interface by hand. The potentials have no explicit long-range electrostatics. PET-MAD's energies favour large dipoles more than r²SCAN's do, so it probably exaggerates differences between layers. The slab's free faces can set its gap. The melt's height is fixed by an assumed volume for each oxide, which the added thickness mostly repeats.", "note": "This is one small glass. Its step scatters from glass to glass by 0.6 to 1.2 V, depending on the layer, so only the mean of many is a prediction. A state's shares are as our DFT code divides it among the atoms, and another division would give other shares.", "caution": "Some of these results are doubtful; see the notes after them.", "zero_of_the_shifts": "The blank only adds HfO₂ to HfO₂, which should shift nothing, yet its vacuum step lies 0.21 ± 0.05 V from that of the stack with no layer, for an unknown cause. So the zero of these shifts is unsure by about that much, and those from the blank were mostly more negative than the measured ones.", "threshold_shift_of_all_cells_V": {"mean": -0.421, "standard_error": 0.082, "cells": 128, "mean_from_the_stack_with_no_layer": -0.207}, "r2SCAN": {"vacuum_step_hafnia_less_silica_eV": -1.248, "slab_gap_eV": 4.288, "highest_filled_state_shares": {"O": 0.95, "Si": 0.01, "Hf": 0.03, "Pm": 0.0}, "lowest_empty_state_shares": {"O": 0.42, "Si": 0.0, "Hf": 0.54, "Pm": 0.04}, "threshold_shift_V": -0.744, "largest_force_left_eV_per_angstrom": 0.099, "dopants": {"Pm": {"effective_coordination_number": 5.67, "oxygen_bond_angstrom": 2.39, "share_of_its_oxygens_on_Si": 0.5, "share_of_its_oxygens_on_Hf": 0.65}}, "Si_O_Si_bridges": 42, "oxygens_on_one_Si": 12, "O_O_bonds": 0}, "structure_from_the_learned_potentials": {"cell_angstrom": [10.5, 10.5, 28.0], "elements": "O O O Si O Si O Si O O O Si Si O Si O Si O O Si O O O Si Si O O O Si Si O Si O Si O Si O Si O Si O O Si O Si O O O O Si O O O O O O O O O O Si O Si O Si O O O O O Si O Hf Hf O Hf O O O O O O Hf O Hf Hf O Hf O Hf O O O O O Hf Hf Hf O O Hf O Hf O O O O Hf Hf O O O Hf O O O Hf O O Hf O O O Hf O O O O O O Hf O Hf O O O Hf O O Hf O O Hf O Pm O O Pm O O Pm Pm O O", "tags": "1110100110100011111010010000001110010101011001001011010100111100100011102221121221221211112211121112121211212121221211222122212121112122121212211111111111", "positions_angstrom": [[2.853, 5.697, 10.064], [6.183, 10.182, 12.267], [4.508, 0.391, 9.996], [3.048, 6.274, 8.608], [3.784, 4.446, 12.399], [3.704, 4.766, 6.143], [3.866, 1.414, 7.653], [5.666, 8.824, 11.629], [3.304, 0.697, 12.288], [5.513, 8.206, 5.528], [7.438, 5.483, 12.207], [8.765, 9.824, 6.461], [5.03, 0.634, 8.47], [2.208, 0.648, 5.704], [3.391, 10.215, 11.037], [8.527, 7.92, 11.468], [5.654, 7.298, 9.153], [8.342, 7.239, 14.051], [8.309, 1.504, 10.049], [8.962, 6.721, 6.652], [3.08, 7.186, 15.093], [8.94, 5.704, 7.932], [10.147, 10.12, 5.616], [2.556, 5.012, 11.476], [7.987, 1.631, 8.447], [7.657, 6.452, 5.681], [0.04, 3.918, 9.089], [5.44, 9.821, 7.578], [5.764, 9.775, 5.971], [8.961, 4.293, 8.728], [3.993, 8.787, 11.658], [7.722, 7.011, 12.589], [0.897, 1.461, 9.437], [3.611, 1.467, 6.053], [2.461, 5.691, 5.54], [3.861, 4.29, 14.042], [8.666, 0.412, 7.65], [8.817, 1.527, 11.603], [1.766, 6.825, 7.787], [0.893, 10.331, 9.25], [6.324, 6.992, 7.725], [8.183, 4.499, 10.072], [1.928, 6.05, 15.342], [6.371, 1.542, 8.52], [6.106, 6.777, 6.12], [1.596, 9.804, 14.314], [8.414, 3.063, 7.798], [5.112, 5.533, 5.717], [2.131, 9.805, 10.149], [1.471, 6.856, 6.178], [5.951, 6.019, 10.08], [10.078, 9.562, 9.836], [4.819, 0.511, 5.376], [1.975, 6.238, 12.333], [8.879, 8.308, 7.057], [5.95, 3.567, 10.902], [3.632, 4.993, 7.763], [3.628, 3.132, 5.73], [0.419, 8.583, 12.125], [10.134, 2.46, 11.49], [9.641, 9.112, 11.338], [6.115, 8.553, 10.08], [1.202, 9.896, 6.123], [1.726, 8.403, 5.643], [6.811, 4.872, 10.822], [1.096, 9.805, 7.727], [4.09, 7.516, 8.806], [7.354, 10.024, 5.644], [7.849, 2.09, 12.78], [0.672, 6.775, 14.546], [0.598, 2.877, 10.242], [10.402, 6.494, 5.91], [4.064, 9.343, 22.19], [9.321, 9.338, 22.202], [5.211, 0.59, 22.624], [2.486, 5.892, 18.446], [6.533, 3.84, 19.004], [0.285, 2.338, 20.805], [1.654, 7.681, 18.985], [5.536, 5.842, 20.805], [5.207, 4.093, 22.619], [6.633, 7.628, 19.037], [4.06, 5.84, 22.189], [8.067, 2.338, 20.619], [5.826, 9.137, 17.943], [1.402, 0.59, 21.087], [4.181, 2.724, 14.231], [9.148, 9.234, 18.39], [9.101, 10.472, 12.059], [7.72, 5.841, 18.509], [0.288, 9.34, 20.807], [8.062, 5.842, 20.618], [3.787, 2.453, 17.342], [0.908, 2.011, 16.386], [2.406, 4.632, 14.724], [1.397, 7.589, 21.083], [1.756, 7.958, 13.335], [1.954, 2.279, 18.002], [8.977, 4.264, 18.037], [2.771, 0.595, 22.563], [2.7, 9.408, 18.392], [10.464, 7.585, 22.617], [5.459, 2.142, 18.332], [5.207, 7.591, 22.62], [1.286, 5.825, 16.8], [4.093, 7.97, 17.915], [8.025, 0.591, 22.58], [7.845, 2.135, 14.932], [4.061, 2.34, 22.192], [6.801, 0.767, 19.031], [2.81, 5.837, 20.6], [0.1, 9.185, 17.072], [1.398, 4.088, 21.085], [2.816, 9.351, 20.602], [4.495, 0.092, 18.375], [5.542, 9.343, 20.81], [8.389, 2.391, 18.514], [6.215, 7.698, 12.675], [2.767, 4.092, 22.558], [9.319, 2.336, 22.202], [0.282, 5.837, 20.802], [7.692, 9.415, 17.114], [8.022, 7.591, 22.575], [6.652, 4.091, 21.101], [10.464, 4.087, 22.619], [7.013, 2.243, 16.955], [2.814, 2.338, 20.601], [6.876, 6.148, 16.697], [2.768, 7.592, 22.552], [5.489, 8.698, 15.91], [4.973, 6.6, 16.13], [6.157, 0.957, 14.678], [9.316, 5.836, 22.201], [1.642, 0.593, 19.026], [8.021, 4.09, 22.575], [8.071, 9.348, 20.619], [0.514, 0.12, 15.815], [10.468, 0.587, 22.622], [1.647, 4.083, 18.914], [6.656, 0.592, 21.104], [9.49, 0.807, 18.376], [5.541, 2.34, 20.811], [6.652, 7.591, 21.102], [2.479, 10.395, 16.659], [5.397, 1.948, 12.21], [1.786, 3.632, 11.034], [4.039, 5.417, 17.396], [9.275, 5.792, 15.78], [8.668, 3.866, 15.028], [4.994, 5.263, 14.648], [3.79, 0.556, 14.913], [7.324, 9.41, 14.612], [9.106, 0.618, 15.106], [9.143, 7.151, 18.184]]}, "structure_after_r2SCAN": {"cell_angstrom": [10.5, 10.5, 28.0], "elements": "O O O Si O Si O Si O O O Si Si O Si O Si O O Si O O O Si Si O O O Si Si O Si O Si O Si O Si O Si O O Si O Si O O O O Si O O O O O O O O O O Si O Si O Si O O O O O Si O Hf Hf O Hf O O O O O O Hf O Hf Hf O Hf O Hf O O O O O Hf Hf Hf O O Hf O Hf O O O O Hf Hf O O O Hf O O O Hf O O Hf O O O Hf O O O O O O Hf O Hf O O O Hf O O Hf O O Hf O Pm O O Pm O O Pm Pm O O", "tags": "1110100110100011111010010000001110010101011001001011010100111100100011102221121221221211112211121112121211212121221211222122212121112122121212211111111111", "positions_angstrom": [[2.805, 5.689, 10.038], [6.24, 10.166, 12.192], [4.513, 0.402, 9.999], [3.048, 6.274, 8.608], [3.796, 4.453, 12.308], [3.704, 4.766, 6.143], [3.866, 1.414, 7.653], [5.678, 8.812, 11.591], [3.388, 0.673, 12.328], [5.513, 8.206, 5.528], [7.408, 5.48, 12.202], [8.765, 9.824, 6.461], [5.03, 0.634, 8.47], [2.208, 0.648, 5.704], [3.405, 10.224, 11.043], [8.48, 7.902, 11.442], [5.651, 7.259, 9.153], [8.308, 7.275, 14.045], [8.324, 1.484, 10.03], [8.962, 6.721, 6.652], [2.956, 7.11, 15.029], [8.94, 5.704, 7.932], [10.147, 10.12, 5.616], [2.535, 4.973, 11.429], [7.987, 1.631, 8.447], [7.657, 6.452, 5.681], [0.04, 3.918, 9.089], [5.44, 9.821, 7.578], [5.764, 9.775, 5.971], [8.961, 4.293, 8.728], [4.01, 8.785, 11.62], [7.695, 7.004, 12.584], [0.856, 1.451, 9.399], [3.611, 1.467, 6.053], [2.461, 5.691, 5.54], [3.85, 4.262, 13.934], [8.666, 0.412, 7.65], [8.82, 1.502, 11.576], [1.766, 6.825, 7.787], [0.88, 10.323, 9.247], [6.324, 6.992, 7.725], [8.169, 4.491, 10.066], [1.822, 5.938, 15.208], [6.371, 1.542, 8.52], [6.106, 6.777, 6.12], [1.618, 9.772, 14.182], [8.414, 3.063, 7.798], [5.112, 5.533, 5.717], [2.113, 9.85, 10.19], [1.471, 6.856, 6.178], [5.922, 5.968, 10.068], [10.066, 9.532, 9.803], [4.819, 0.511, 5.376], [1.932, 6.182, 12.293], [8.879, 8.308, 7.057], [5.95, 3.508, 10.917], [3.632, 4.993, 7.763], [3.628, 3.132, 5.73], [0.373, 8.51, 12.067], [10.138, 2.434, 11.488], [9.606, 9.08, 11.296], [6.135, 8.52, 10.056], [1.202, 9.896, 6.123], [1.726, 8.403, 5.643], [6.787, 4.825, 10.828], [1.096, 9.805, 7.727], [4.09, 7.516, 8.806], [7.354, 10.024, 5.644], [7.808, 2.071, 12.706], [0.562, 6.674, 14.428], [0.583, 2.855, 10.224], [10.402, 6.494, 5.91], [4.012, 9.288, 22.01], [9.269, 9.283, 22.022], [5.159, 0.535, 22.444], [2.342, 5.804, 18.279], [6.469, 3.81, 18.834], [0.233, 2.283, 20.625], [1.594, 7.631, 18.795], [5.484, 5.787, 20.625], [5.155, 4.038, 22.439], [6.61, 7.609, 18.858], [4.008, 5.785, 22.009], [8.015, 2.284, 20.439], [5.789, 9.152, 17.8], [1.35, 0.535, 20.907], [4.216, 2.708, 14.099], [9.106, 9.152, 18.177], [9.106, 10.449, 12.028], [7.629, 5.783, 18.325], [0.236, 9.285, 20.627], [8.01, 5.787, 20.438], [3.764, 2.4, 17.113], [0.828, 1.983, 16.208], [2.374, 4.545, 14.602], [1.345, 7.534, 20.903], [1.696, 7.889, 13.282], [1.929, 2.179, 17.787], [8.907, 4.22, 17.882], [2.719, 0.54, 22.382], [2.646, 9.373, 18.212], [10.412, 7.53, 22.437], [5.402, 2.105, 18.168], [5.154, 7.536, 22.44], [1.14, 5.684, 16.644], [4.087, 7.999, 17.747], [7.973, 0.536, 22.4], [7.81, 2.117, 14.834], [4.009, 2.285, 22.012], [6.737, 0.702, 18.847], [2.758, 5.782, 20.42], [0.07, 9.148, 16.88], [1.346, 4.033, 20.905], [2.764, 9.296, 20.422], [4.424, 0.093, 18.236], [5.49, 9.288, 20.63], [8.347, 2.342, 18.35], [6.192, 7.704, 12.677], [2.715, 4.036, 22.378], [9.267, 2.281, 22.022], [0.23, 5.782, 20.622], [7.645, 9.365, 16.917], [7.97, 7.536, 22.395], [6.6, 4.036, 20.921], [10.412, 4.032, 22.439], [6.955, 2.2, 16.81], [2.762, 2.283, 20.421], [6.795, 6.098, 16.534], [2.716, 7.537, 22.372], [5.416, 8.721, 15.733], [4.895, 6.616, 16.008], [6.086, 0.932, 14.551], [9.264, 5.781, 22.021], [1.565, 0.535, 18.859], [7.969, 4.035, 22.395], [8.019, 9.293, 20.439], [0.469, 0.091, 15.621], [10.416, 0.532, 22.442], [1.598, 3.968, 18.742], [6.604, 0.536, 20.924], [9.416, 0.74, 18.186], [5.489, 2.286, 20.631], [6.599, 7.536, 20.922], [2.419, 10.448, 16.524], [5.447, 1.872, 12.212], [1.796, 3.58, 11.0], [3.941, 5.436, 17.279], [9.219, 5.794, 15.681], [8.653, 3.822, 14.967], [4.939, 5.271, 14.549], [3.757, 0.598, 14.81], [7.233, 9.416, 14.513], [9.025, 0.551, 14.97], [9.077, 7.06, 17.889]]}, "notes_on_the_results": {"known_limit": "Where our DFT code holds a lanthanide's 4f shell in the core, it uses pslibrary's PAW files with an added f projector. That projector was set by agreement with VASP, so a repeat in VASP isn't wholly independent. "}, "run_times": ["melt and quench of 2 cells with the learned potential PET-MAD, 64 runs (154 atoms): 2,827 to 5,290 s each on 4 vCPUs (AMD EPYC).", "r²SCAN relaxation in our DFT code, 128 runs (154 atoms): 116 to 854 s each on 16 vCPUs (AMD EPYC, Intel Xeon).", "HSE06 single point in our DFT code, 4 runs (154 atoms): 492 to 603 s each on 16 vCPUs (AMD EPYC)."]}